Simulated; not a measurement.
{"formula": "W6Mo3Cr", "space_group": "P2_1/m", "property": "relaxed structure and formation energy", "method": {"name": "r²SCAN", "program": "dft", "known_error": "On alloys and other crystals with few anions or none in our tests, it missed measured formation enthalpies by 0.05 eV per atom and volumes by 1.5% on average. Its competing phases and elements may have used any of our builds. Put on one zero, their energies agreed within 0.13 meV per atom in nine of ten, but about one magnetic run in fifty ended in another state."}, "notes": ["A learned potential took the relaxation's first steps, and DFT finished it. No distortion of lower symmetry was looked for, except any that an order of spins or orbitals brings, so the crystal may be unstable against one.", "The values with spin–orbit coupling rest on a further run, with no atom moved. All the others leave it out.", "The hull is built from a list of measured and predicted phases of these elements, in the same method. Most of those were relaxed by a learned potential and then loosely by DFT, which in a few left the potential's cell as it was.", "In our tests the cohesive energies of 22 transition metals missed by 0.4 eV per atom on average, and a compound carries its elements' errors in proportion.", "The states at the Fermi level are averaged over about 0.1 eV.", "A label such as W1 counts that element's sites, in the structure's order.", "The formation energy is relative to bcc W, bcc Mo and antiferromagnetic bcc Cr.", "Our list of phases has no other structure of this formula, so none was compared.", "r²SCAN puts the magnetic metals Cr, Fe and Co too low in energy beside many of their compounds, so one that has been made can seem unstable, most of all where that element is among its competing phases. In our tests, the formation energies of CoSb, Co₂P, Zr₂Co, HfCo₂, FeGe, FeSi and Cr₃Si lay about 0.1 to 0.2 eV per atom above measured ones, but those of Pt's alloys with Cr or Fe (CrPt₃, FePt, FePt₃ and Fe₃Pt) lay about as far below."], "values": {"formation_energy_eV_per_atom": 0.05, "energy_above_hull_meV_per_atom": 54, "cohesive_energy_eV_per_atom": 6.77, "band_gap_eV": 0.0, "states_at_fermi_level_per_eV_per_atom": 0.47, "unenhanced_sommerfeld_coefficient_mJ_per_K2_per_mol_of_atoms": 1.12, "density_g_per_cm3": 15.55, "volume_Å3_per_atom": 15.41, "magnetic_order": "none", "formation_energy_with_spin_orbit_eV_per_atom": 0.056, "band_gap_with_spin_orbit_eV": 0.0, "states_at_fermi_level_with_spin_orbit_per_eV_per_atom": 0.44, "dimensions_of_bonding": 3, "is_polar": false, "nearest_neighbours_Å": {"W–Cr": 2.63, "W–Mo": 2.68, "W–W": 2.69}, "neighbours": {"W1": "7 Mo (6 at 2.72 and 1 at 2.74 Å) and 7 W (1 at 2.74 and 6 at 3.14 to 3.18 Å)", "W2 and W5": "3 Cr at 2.63 to 2.69 Å, 7 W (1 at 2.69 and 6 at 3.04 to 3.18 Å) and 4 Mo at 2.70 to 2.78 Å", "W3": "8 W at 2.69 to 2.77 Å, 2 Cr at 3.13 Å and 4 Mo (1 at 3.14 and 3 at 3.15 Å)", "W4": "4 Mo (1 at 2.69, 2 at 2.72 and 1 at 2.73 Å), 1 Cr at 2.71 Å and 9 W (3 at 2.71 to 2.77 and 6 at 3.12 to 3.18 Å)", "W6": "5 Mo at 2.68 to 2.75 Å, 1 Cr at 2.71 Å and 8 W (2 at 2.71 and 6 at 3.12 to 3.18 Å)", "Mo1": "8 W at 2.69 to 2.75 Å, 1 Cr at 3.11 Å and 5 Mo (2 at 3.13, 2 at 3.14 and 1 at 3.16 Å)", "Mo2": "11 W (8 at 2.72 to 2.78 and 3 at 3.14 to 3.15 Å) and 3 Mo (2 at 3.14 and 1 at 3.16 Å)", "Mo3": "9 W (8 at 2.68 to 2.78 and 1 at 3.15 Å), 1 Cr at 3.12 Å and 4 Mo at 3.13 Å", "Cr": "10 W (8 at 2.63 to 2.71 and 2 at 3.13 Å), 2 Cr at 3.10 Å and 2 Mo at 3.11 and 3.12 Å"}, "lowest_mixture_of_other_formulas": [{"formula": "WMo", "space_group": "Pm-3m", "share_of_atoms": 0.5, "formation_energy_eV_per_atom": -0.008, "structure_is_from": "OQMD"}, {"formula": "W7Mo", "space_group": "R-3m", "share_of_atoms": 0.4, "formation_energy_eV_per_atom": -0.003, "structure_is_from": "Alexandria"}, {"formula": "Cr", "share_of_atoms": 0.1}], "energy_above_that_mixture_meV_per_atom": 54}, "structure": {"cell": {"a": 7.681, "b": 4.434, "c": 9.406, "beta": 105.8}, "sites": [["W", "2e", 0.049, 0.25, 0.3993], ["W", "2e", 0.2573, 0.25, 0.9999], ["W", "2e", 0.3508, 0.25, 0.2969], ["W", "2e", 0.4503, 0.25, 0.6033], ["W", "2e", 0.6453, 0.25, 0.1936], ["W", "2e", 0.8485, 0.25, 0.8026], ["Mo", "2e", 0.1528, 0.25, 0.702], ["Mo", "2e", 0.7494, 0.25, 0.5002], ["Mo", "2e", 0.9479, 0.25, 0.0987], ["Cr", "2e", 0.5491, 0.25, 0.9025]], "relaxed_in": "r²SCAN", "before_relaxation": {"source": "a calculated one from the Alexandria database", "space_group": "P2_1/m", "cell": {"a": 7.721, "b": 4.463, "c": 9.442, "beta": 105.74}, "sites": [["W", "2e", 0.0491, 0.25, 0.3992], ["W", "2e", 0.2573, 0.25, 0.9999], ["W", "2e", 0.3508, 0.25, 0.297], ["W", "2e", 0.4503, 0.25, 0.6033], ["W", "2e", 0.6454, 0.25, 0.1937], ["W", "2e", 0.8484, 0.25, 0.8026], ["Mo", "2e", 0.1527, 0.25, 0.7022], ["Mo", "2e", 0.7495, 0.25, 0.5], ["Mo", "2e", 0.9479, 0.25, 0.0985], ["Cr", "2e", 0.5489, 0.25, 0.9025]]}}, "notes_on_the_results": {"notes": ["No lower state came from starting with parallel or opposed spins. The first, coarse run had moments, which died in the relaxation."]}, "run_times": {"relaxation_and_ground_state": ["The learned potential PET-OMat, first guess at the structure, which DFT may not use (20 atoms): 10 s on 4 vCPUs (AMD EPYC).", "r²SCAN single point (20 atoms, 32 k-points, spin-polarised): 64 s on 4 vCPUs (Intel Xeon).", "r²SCAN single point, 14 runs: from 11 s (20 atoms, 120 k-points, light settings) to 2.3 min (40 atoms, 48 k-points, spin-polarised, light settings) on 16 vCPUs (Intel Xeon), summing to 14 min.", "r²SCAN relaxation, 7 runs: from 29 s (20 atoms, 280 k-points, 4 steps) to 4.2 min (40 atoms, 60 k-points, spin-polarised, 8 steps) on 16 vCPUs (Intel Xeon), summing to 14 min.", "r²SCAN single point, 5 runs (spin-polarised, light settings): from 94 s to 7.7 min (both of those: 20 atoms, 96 k-points) on 16 vCPUs (Intel Xeon), summing to 19 min.", "r²SCAN single point with band energies (20 atoms, 144 k-points, bands at 213 k-points): 45 s on 16 vCPUs (Intel Xeon).", "r²SCAN single point with density of states (20 atoms, 72 k-points, 576-point k-mesh for the density of states): 35 s on 16 vCPUs (Intel Xeon).", "r²SCAN+SOC single point with density of states (20 atoms, 72 k-points, 576-point k-mesh for the density of states): 2.0 min on 16 vCPUs (Intel Xeon).", "Together these used 14 vCPU-hours."]}}